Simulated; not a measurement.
{"formula": "CsTl2MoBr8", "space_group": "P2/m", "property": "relaxed structure and formation energy", "method": {"name": "r²SCAN+U+rVV10 (U = 2.7 eV on Mo)", "program": "our DFT code", "known_error": "On oxides and halides with a U in our tests, it missed measured formation enthalpies by 0.03 eV per atom and volumes by 2% on average. Its competing phases and elements may have used any of our builds. Put on one zero, their energies agreed within 0.13 meV per atom in nine of ten, but about one magnetic run in fifty ended in another state."}, "notes": ["A learned potential took the relaxation's first steps, and DFT finished it. No distortion of lower symmetry was looked for, except any that an order of spins or orbitals brings, so the crystal may be unstable against one.", "The values with spin–orbit coupling rest on a further run, with no atom moved and the spins started along c. All the others leave it out. In our tests on six compounds, our DFT code and VASP differed by 0.01 eV per atom on average in the coupling's effect on the formation energy.", "The hull is built from a list of measured and predicted phases of these elements, in the same method. Most of those were relaxed by a learned potential and then loosely by DFT, which in a few left the potential's cell as it was.", "The energies of the metals with a U, and of O₂, F₂ and Cl₂, each have a shift that is fitted to measured formation enthalpies.", "A label such as Br1 counts that element's sites, in the structure's order.", "The formation energy is relative to bcc Cs, hcp Tl, Mo's fitted energy and solid Br₂.", "Our list of phases has no other structure of this formula, so none was compared.", "Its gap is called direct or indirect in the zone of the magnetic cell, which is twice as large as the crystal's primitive cell and folds its bands.", "r²SCAN+U+rVV10 can choose the wrong magnetic order, or give one to a crystal that really has none."], "caution": "Some of these results are doubtful; see the notes after them.", "structure": {"cell": {"a": 6.355, "b": 9.544, "c": 7.151, "beta": 112.5}, "sites": [["Cs", "1a", 0, 0, 0], ["Tl", "2k", 0, 0.2483, 0.5], ["Mo", "1b", 0, 0.5, 0], ["Br", "2m", 0.3018, 0, 0.6691], ["Br", "2n", 0.2409, 0.5, 0.7789], ["Br", "4o", 0.2618, 0.3104, 0.238]], "relaxed_in": "r²SCAN+U+rVV10 (U = 2.7 eV on Mo)", "before_relaxation": {"source": "a calculated one from the Alexandria database", "space_group": "P2/m", "cell": {"a": 6.579, "b": 9.92, "c": 7.743, "beta": 113.66}, "sites": [["Cs", "1a", 0, 0, 0], ["Tl", "2k", 0, 0.2373, 0.5], ["Mo", "1b", 0, 0.5, 0], ["Br", "2m", 0.3062, 0, 0.695], ["Br", "2n", 0.2295, 0.5, 0.8088], ["Br", "4o", 0.2481, 0.3204, 0.2182]]}}, "values": {"formation_energy_eV_per_atom": -0.939, "energy_above_hull_meV_per_atom": 90, "band_gap_eV": 0.1, "gap_is_direct": true, "least_direct_gap_eV": 0.1, "density_g_per_cm3": 5.29, "volume_Å3_per_atom": 33.39, "magnetic_order": "antiferromagnetic", "kind_of_order_is_decided_in_this_method": false, "net_moment_μB_per_formula_unit": 0.0, "formation_energy_with_spin_orbit_eV_per_atom": -0.916, "band_gap_with_spin_orbit_eV": 0.09, "dimensions_of_bonding": 3, "is_polar": false, "nearest_neighbours_Å": {"Mo–Br": 2.59, "Tl–Br": 3.0, "Cs–Br": 3.5}, "neighbours": {"Cs": "8 Br (4 at 3.50, 2 at 3.57 and 2 at 4.15 Å) [2 more Br at 4.42 Å]", "Tl": "6 Br (4 at 3.00 and 2 at 3.12 Å)", "Mo": "6 Br (2 at 2.59 and 4 at 2.60 Å) [MoBr₆ octahedron]", "Br1": "2 Tl at 3.00 Å (105° apart) and 2 Cs at 3.57 and 4.15 Å", "Br2": "1 Mo at 2.59 Å and 2 Tl at 3.12 Å", "Br3": "1 Mo at 2.60 Å, 1 Tl at 3.00 Å (Mo–Br–Tl 100°) and 1 Cs at 3.50 Å"}, "lowest_mixture_of_other_formulas": [{"formula": "Cs3Tl2Br9", "space_group": "R-3c", "share_of_atoms": 0.389, "formation_energy_eV_per_atom": -1.289, "structure_is_by_analogy": true}, {"formula": "MoBr3", "space_group": "R-3", "share_of_atoms": 0.333, "formation_energy_eV_per_atom": -0.895, "structure_is_by_analogy": true}, {"formula": "Tl2Br3", "space_group": "C2/c", "share_of_atoms": 0.278, "formation_energy_eV_per_atom": -0.826, "structure_is_from": "the Materials Project"}], "energy_above_that_mixture_meV_per_atom": 90}, "notes_on_the_results": {"notes": ["Its opposed spins lie so far apart that its lead over parallel ones probably comes from another filling of the orbitals, and not from their coupling, so the kind of order isn't decided.", "Through its 6 Br, Tl shares edges with 2 Tl and 2 Mo. Through its 6 Br, Mo shares edges with 4 Tl. That count leaves out Cs.", "The strongest bonds, judged by their lengths, form a three-dimensional network, which would be layers without the Cs–Br bonds of 4.15 Å or more.", "Occupations of the d shells' natural orbitals, out of 1 for each spin, with U = 2.7 eV on Mo: Mo, majority 0.99, 0.93 × 2, 0.42, 0.41 and minority 0.32 × 2, 0.11 × 2, 0.10.", "The electrons with a U may settle in several states, and this is the lowest that a search found in this cell.", "Spin–orbit coupling changes the gap by at most a third, and on average narrows the direct gaps by under a third of the least one, so the bands are taken not to be inverted by it.", "The gap in r²SCAN+U+rVV10 may be too narrow, but a U on Mo or W can also open a gap in a crystal that is really a metal."]}, "run_times": {"relaxation_and_ground_state": ["The learned potential PET-MAD, first guess at the structure, which DFT may not use (12 atoms): 12 s on 4 vCPUs (AMD EPYC).", "Our DFT code, r²SCAN+U+rVV10 single point, 6 runs (12 atoms): from 33 s to 95 s (both of those: 24 k-points, spin-polarised) on 4 vCPUs (Intel Xeon), summing to 4.9 min.", "Our DFT code, r²SCAN+U+rVV10 single point, 23 runs (spin-polarised, light settings): from 7 s (24 atoms, 9 k-points) to 28 s (24 atoms, 24 k-points) on 16 vCPUs, summing to 5.7 min.", "Our DFT code, r²SCAN+U+rVV10 search for the lowest filling of the orbitals, 2 runs (spin-polarised, light settings): 53 s (24 atoms, 6 k-points) and 5.2 min (12 atoms, 8 k-points) on 4 vCPUs (Intel Xeon).", "Our DFT code, r²SCAN+U+rVV10 relaxation, 5 runs (spin-polarised): from 28 s (12 atoms, 100 k-points, 2 steps) to 1.9 min (24 atoms, 112 k-points, 2 steps) on 16 vCPUs (Intel Xeon), summing to 5.4 min.", "Our DFT code, r²SCAN+U+rVV10 single point with band energies, 5 runs (24 atoms, spin-polarised): from 47 s (48 k-points, bands at 12 k-points) to 2.6 min (112 k-points, bands at 128 k-points) on 16 vCPUs (Intel Xeon), summing to 6.4 min.", "Our DFT code, r²SCAN+U+rVV10+SOC single point with band energies, 2 runs (24 atoms, 48 k-points): 2.4 min (with a search for the band edges over many further k-points) and 2.8 min (bands at 12 k-points) on 16 vCPUs (Intel Xeon).", "Together these used 6.8 vCPU-hours."]}}